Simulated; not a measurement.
{"formula": "Ni2HfSi", "space_group": "P6_3/mmc", "property": "orbital make-up of the electronic states", "method": {"name": "r²SCAN, with Löwdin's projections of the states", "program": "our DFT code", "known_error": "In our tests on 61 crystals, our DFT code and VASP agreed within 0.05 eV on a centre and 1 point on a share nine times in ten, but another choice of orbitals often changes a share by 10 to 60% of itself, and typically moves a centre by 0.1 eV, or by 0.3 for an early metal's d and 0.7 for a metal's p."}, "notes": ["Our DFT code projects the states on free atoms' orbitals, made orthogonal by Löwdin's method, and our own script averages over energy, so counts and shares are approximate.", "A shell's centre is the mean energy of the middle 80% of its filled states, over all its element's atoms, and its marks are the means around their 10% and 90% points. Its count includes its share of the bonds, so a formally empty shell has one too.", "Energies are from the Fermi level, and states are counted down to −12 eV, or −17 for Hf 5d and Si 3p. A shell may have gaps between its marks, so its centre is a mean and needn't be a level. Weight in a distant band can pull a mark far out, and the centre too.", "Densities of states are of both spins, and are converged to about 5%, except beside narrow peaks and in dips. Those at the Fermi level are averaged over about 0.1 eV, so beside a steep edge they take in its tail.", "The rest of the states lies in shells that aren't named, such as most elements' outer s, or in no orbital, as between the atoms. Most metals' empty p shells aren't projected on, so their neighbours' counts and shares take in part of that weight.", "These states are calculated without spin–orbit coupling, which would split Hf 5d."], "caution": "The crystal's structure or ground state is in some doubt; see the notes after the results.", "values": {"filled_shells": {"Ni 3d": {"electrons_per_atom": 8.8, "centre_eV": -2.7, "lower_mark_eV": -4.4, "upper_mark_eV": -1.5}, "Hf 5d": {"electrons_per_atom": 3.1, "centre_eV": -3.1, "lower_mark_eV": -7.0, "upper_mark_eV": -0.7}, "Si 3p": {"electrons_per_atom": 3.2, "centre_eV": -4.2, "lower_mark_eV": -6.6, "upper_mark_eV": -1.0}}, "states_at_the_fermi_level_per_eV_per_atom": 0.66, "mean_states_per_eV_per_atom_in_ranges_from_the_fermi_level": {"−1.5 to 0 eV": 0.58, "−0.3 to 0 eV": 0.38, "0 to 0.3 eV": 0.78, "0 to 1.5 eV": 0.34}, "shares_at_the_fermi_level_percent": {"Ni 3d": 50, "Hf 5d": 29, "Si 3p": 16, "the rest": 5}, "states_at_the_fermi_level_per_eV_per_atom_of_its_element": {"Ni 3d": 0.67, "Hf 5d": 0.76, "Si 3p": 0.42}}, "structure": {"cell": {"a": 3.933, "c": 8.043}, "sites": [["Ni", "4f", "1/3", "2/3", 0.5814], ["Hf", "2c", "1/3", "2/3", 0.25], ["Si", "2a", 0, 0, 0]], "relaxed_in": "r²SCAN", "starting_structure": "a calculated one from the Alexandria database"}, "ground_state": {"method": "r²SCAN", "program": "our DFT code", "energy_above_hull_meV_per_atom": 44, "magnetic_order": "ferromagnetic", "kind_of_order_is_decided_in_this_method": false}, "notes_on_the_results": {"notes": ["Within 1.5 eV of the Fermi level the density of states, per eV and atom and averaged over about 0.1 eV, is highest (1.53) at the lower end of that range. Within 1.5 eV of the Fermi level it is lowest (0.11) at +1.20 eV.", "The remaining notes are on the crystal's structure and ground state.", "The magnetic order is undecided, since the lowest states are too close to rank with confidence. DFT often gives a metal weak moments that the real one lacks, so this one's may not be real."]}, "run_times": {"this_property": ["Our DFT code, r²SCAN single point with density of states, 2 runs (8 atoms, 2,888-point k-mesh for the density of states, spin-polarised): 35 s (500 k-points) and 63 s (1,792 k-points) on 16 vCPUs (AMD EPYC)."]}}